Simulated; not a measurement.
{"formula": "SrRh2Cu", "space_group": "R3m", "property": "orbital make-up of the electronic states", "method": {"name": "r²SCAN, with Löwdin's projections of the states", "program": "our DFT code", "known_error": "In our tests on 61 crystals, our DFT code and VASP agreed within 0.05 eV on a centre and 1 point on a share nine times in ten, but another choice of orbitals often changes a share by 10 to 60% of itself, and typically moves a centre by 0.1 eV, or by 0.3 for an early metal's d and 0.7 for a metal's p."}, "notes": ["Our DFT code projects the states on free atoms' orbitals, made orthogonal by Löwdin's method, and our own script averages over energy, so counts and shares are approximate.", "A shell's centre is the mean energy of the middle 80% of its filled states, over all its element's atoms, and its marks are the means around their 10% and 90% points. Its count includes its share of the bonds, so a formally empty shell has one too.", "Energies are from the Fermi level, and states are counted down to −12 eV. A shell may have gaps between its marks, so its centre is a mean and needn't be a level. Weight in a distant band can pull a mark far out, and the centre too.", "Densities of states are of both spins, and are converged to about 5%, except beside narrow peaks and in dips. Those at the Fermi level are averaged over about 0.1 eV, so beside a steep edge they take in its tail.", "The rest of the states lies in shells that aren't named, such as most elements' outer s, or in no orbital, as between the atoms. Most metals' empty p shells aren't projected on, so their neighbours' counts and shares take in part of that weight.", "The empty d shell of Sr is projected on for the shares, and not for the counts.", "The d shell of Sr is wide enough to take in part of the neighbours' states, so its weight at the Fermi level can be too high.", "The remaining notes are on the crystal's structure and ground state.", "r²SCAN can give a metal moments that are too large, or that the real one lacks, and can choose the wrong order."], "caution": "The crystal's structure or ground state is in some doubt; see the notes after the results.", "values": {"filled_shells": {"Rh 4d": {"electrons_per_atom": 8.4, "centre_eV": -2.53, "lower_mark_eV": -4.6, "upper_mark_eV": -0.8}, "Cu 3d": {"electrons_per_atom": 9.8, "centre_eV": -2.7, "lower_mark_eV": -4.0, "upper_mark_eV": -1.5}}, "states_at_the_fermi_level_per_eV_per_atom": 0.74, "mean_states_per_eV_per_atom_in_ranges_from_the_fermi_level": {"−1.5 to 0 eV": 1.08, "−0.3 to 0 eV": 0.61, "0 to 0.3 eV": 0.83, "0 to 1.5 eV": 0.56}, "shares_at_the_fermi_level_percent": {"Rh 4d": 78, "Cu 3d": 7, "Sr 4d": 4, "the rest": 10}, "states_at_the_fermi_level_per_eV_per_atom_of_its_element": {"Sr 4d": 0.13, "Rh 4d": 1.16, "Cu 3d": 0.22}}, "structure": {"cell": {"a": 4.319, "c": 15.652}, "sites": [["Sr", "3a", 0, 0, 0], ["Rh", "3a", 0, 0, 0.188], ["Rh", "3a", 0, 0, 0.5119], ["Cu", "3a", 0, 0, 0.8112]], "relaxed_in": "r²SCAN", "starting_structure": "a calculated one from the Alexandria database"}, "ground_state": {"method": "r²SCAN", "program": "our DFT code", "energy_above_hull_meV_per_atom": 57, "magnetic_order": "ferromagnetic", "kind_of_order_is_decided_in_this_method": false}, "notes_on_the_results": {"notes": ["Within 1.5 eV of the Fermi level the density of states, per eV and atom and averaged over about 0.1 eV, is highest (1.96) at −1.25 eV. Within 1.5 eV of the Fermi level it is lowest (0.34) at +0.55 eV.", "The remaining notes are on the crystal's structure and ground state.", "The magnetic order is undecided, since the lowest states are too close to rank with confidence.", "The ground state leaves out spin–orbit coupling, which is strong on Rh, and can change or remove the moments, and with them the order and any gap."]}, "run_times": {"this_property": ["Our DFT code, r²SCAN single point with density of states, 2 runs (4 atoms, 10×10×10 k-mesh, 18×18×18 k-mesh for the density of states, spin-polarised): 48 to 50 s each on 16 vCPUs (AMD EPYC).", "Of these, the runs added for the analysis of the shells (methods run: r²SCAN) used 13 vCPU-minutes.", "Of these, the runs added for the analysis of the Fermi level (methods run: r²SCAN) used 13 vCPU-minutes.", "A calculation may also rest on runs that weren't added for it."]}}